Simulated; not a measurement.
{"formula": "NdYCu2O4", "space_group": "P-3m1", "property": "Bader charges", "method": {"name": "r²SCAN, with Bader's analysis of the density", "program": "our DFT code", "known_error": "In our tests on ten compounds of lanthanides with 4f in the core, our DFT code's charge on the lanthanide was 0.03 to 0.08 e higher than VASP's, and no other element's differed by more."}, "notes": ["A Bader charge is not an oxidation state: in a salt it's usually smaller, and in an alloy it also counts how the atoms share the space.", "Our own script averages the atoms' charges, and gives any maximum of the density on a bond between two like atoms of a non-metal or metalloid to those atoms.", "The remaining notes are on the crystal's structure and ground state.", "Nd is calculated as trivalent, with its 4f electrons held in the core, so their moment and levels are left out. Its PAW file is pslibrary's, regenerated with an added f projector that was set by agreement with VASP.", "r²SCAN binds monovalent Cu in oxides too weakly against divalent Cu and the metal, by about 0.1 eV for each Cu atom in our test against measurement. So it makes Cu₂O unstable against CuO and Cu, though the real one is stable.", "r²SCAN puts Cu's and Ag's filled d levels too high, so such a compound's gap is typically 0.8 to 1.5 eV too narrow, and can close."], "structure": {"cell": {"a": 3.641, "c": 11.344}, "sites": [["Nd", "1a", 0, 0, 0], ["Y", "1b", 0, 0, 0.5], ["Cu", "2d", "1/3", "2/3", 0.2552], ["O", "2d", "1/3", "2/3", 0.0964], ["O", "2d", "1/3", "2/3", 0.4142]], "relaxed_in": "r²SCAN", "starting_structure": "a calculated one from the Open Quantum Materials Database"}, "values": {"mean_charges_e": {"Nd": 2.18, "Y": 2.25, "Cu": 0.53, "O": -1.37}, "mean_basin_volumes_Å3": {"Nd": 16.8, "Y": 13.2, "Cu": 20.3, "O": 14.9}}, "ground_state": {"method": "r²SCAN", "program": "our DFT code", "energy_above_hull_meV_per_atom": 45, "magnetic_order_without_4f_moments": "none"}, "run_times": {"this_property": ["Our DFT code, r²SCAN single point with Bader charges (8 atoms, 400 k-points): 14 s on 4 vCPUs (Intel Xeon)."]}}